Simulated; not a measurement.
{"reaction": "[Cu(H₂O)₆]²⁺ + Br⁻ ⇌ [CuBr(H₂O)₄]⁺ + 2 H₂O", "what": "Binding of Br⁻, to give Cu(II) with 1 × bromide, at a net charge of +1", "ligand": {"name": "bromide", "as_a_neutral_molecule": "HBr", "SMILES_without_its_movable_protons,_and_with_its_donors_numbered": "[Br-:1]"}, "about": "An equilibrium in water at 25 °C and infinite dilution, of the sort that decides what wet etches, cleans and polishes dissolve and keep in solution. A complex here has one central atom, and is given in its lowest form found, with whatever number of bound waters that has. Ions and ligands are crossed to fill series, so many of these species would really precipitate, polymerise or react further, or form too slowly to be seen, and none of that is considered.", "series": ["Binding of Br⁻, to give M(II) with 1 × bromide, at a net charge of +1", "Binding of L, with a charge of −1, to give Cu(II) with 1 × L, at a net charge of +1", "Binding of Br⁻, to give Cu(II) with n × bromide, at a net charge of +2 − n"], "method": {"solvent": "There are two models of the water, both inside a continuum. The fuller one gives each solute 12 explicit outer waters, beyond any that are bound to its centre. The other has no outer waters. The continuum has no hydrogen bonds, and hydrates small or highly charged ions too weakly, so without outer waters a reaction that neutralises charge is often too favourable by many powers of ten.", "structures": "The learned potential OrbMol-v2, with a cheap continuum and corrections from DFT, searched the number of bound waters, the donors, the protons' places, the shape and the conformation. The lowest forms were then relaxed in B3LYP-D4 by PySCF, in C-PCM water with SMD's radii, with def2-SVP on H to F, def2-TZVP on heavier atoms (less the main groups' f functions), and diffuse functions on N, chalcogens and halogens. They were ranked by their free energy in ωB97M-V, the main method, less 8 kJ/mol for each bound water, which is our estimate of its gain from outer waters. The lowest was given outer waters, as were any close second and any likely form with one or two more bound waters, which may last only among outer ones. The lowest of those was then taken, by that method and the potential's vibrations, or by DFT's own where those were in doubt. It's used in every method. The model with no outer waters uses the form from which that cluster was begun, which needn't be its own lowest. Except under its clusters, a species is described below as it is with no outer waters.", "outer_waters": "The learned potential searched about 250 arrangements of the outer waters on that form, and B3LYP-D4 relaxed the whole of the likeliest cluster in which the solute keeps its protons and ligands. Its vibrations are from one-sided differences of DFT's forces, less the potential's estimate of their anharmonic error. A solute X has the chemical potential of X(H₂O)₁₂, less that of (H₂O)₁₂ at a twelfth of the liquid's concentration. One minimum so stands for the liquid's many arrangements. Bound waters may come off as it relaxes, which leaves more than 12 outer ones, and those further ones are subtracted at water's own chemical potential. The solute's conformation isn't searched again among the waters, so it may keep an inner hydrogen bond that they would really open. A free ligand, or an ion with only water's ligands, usually has the mean of two or three independent searches. Any CCSD(T) value with outer waters is ωB97M-V's, plus what CCSD(T) changes in the reaction without them, in which each proton is for this counted as H₃O⁺ less H₂O. There is none if a species has another form among the waters.", "free_energies": "All methods share the terms for nuclear motion: a rigid rotor with B3LYP-D4's unscaled harmonic vibrations, from differences of its forces, with Grimme's free-rotor entropy for modes under about 100 cm⁻¹. Small imaginary wavenumbers, which waters' nearly free turns often give, count as real. The terms include the spin's multiplicity and the symmetry number, which for a complex and its clusters is that of its donors on the nearest ideal polyhedron, halved if it's chiral and its ligand isn't. A linear complex has the whole molecule's, if that is larger. Other forms, conformers and orbital degeneracy aren't counted. Solutes are at 1 mol/L, and water is the pure liquid.", "energies": "Final energies are single points by PySCF, in the def2-TZVPD basis with density fitting, in SMD's continuum of water at 25 °C, with SMD18's radii for Br and I and at least 2 Å for each metal. Elements past Kr have def2's scalar-relativistic core potentials, and there is no other relativity, no spin–orbit coupling and no counterpoise correction. The second continuum is C-PCM, with 1.2 times the van der Waals radii (1.32 Å for H, and at least 2.4 Å for metals) and no surface tensions. The values in a vacuum are on the same structures. There most ions with two or more negative charges don't bind their last electrons, which only the basis holds in. Open shells are unrestricted. Several fillings of the centre's open shell were tried where its levels lie close.", "water": "With outer waters, a water molecule's chemical potential is the step from (H₂O)₁₂ to (H₂O)₁₃, by the means of about 16 searches of each. Without them, it's that of one molecule in the continuum, at 55.34 mol/L.", "properties": "Charges, spins and Wiberg's bond orders are of ωB97M-V's orbitals in SMD, in intrinsic atomic orbitals that are built on the free atoms' Hartree–Fock orbitals. The frontier levels are that calculation's too, where the lowest empty one is often a diffuse state, and the dipole is about the centre of mass.", "tests": "Of 464 species that were searched again with twice the starts, 13 came out over 14 kJ/mol lower with outer waters, which is 2.5 powers of ten in a constant, and 13 as much higher. The largest fall was 25 kJ/mol. Of 925 searches of outer waters on ions that had several, 1 ended over 25 kJ/mol above their middle one, or the lower of two. Such a stray is left out, but wouldn't be noticed in a complex with a ligand, which nearly always has only one. In 189 reactions with no outer waters, ωB97M-V/def2-QZVPPD was 2.9 kJ/mol from the main method on average (4.2% of their free energies' mean size). In 189 reactions with no outer waters, ωB97M-V by Psi4 was 0.9 kJ/mol from the main method on average (1.3% of their free energies' mean size).", "runs": "The runs below include those on rival forms, whose warnings needn't apply to the forms that are used."}, "results": [{"model": "with 12 outer waters", "equation": "[Cu(H₂O)₆]²⁺ + Br⁻ ⇌ [CuBr(H₂O)₄]⁺ + 2 H₂O", "known_error": "Against 553 binding constants that were measured, or follow from measured constants, ωB97M-V's values with 12 outer waters were 2.5 powers of ten off on average (50% of their mean size), with a mean error of +1.8. The other methods' average misses were: PBE0-D3(BJ) 3.3, r²SCAN-D4 2.9, CCSD(T) 2.5 (on 131). Between like-charged cases that differ only in the ion or the ligand, the 2741 changes were off by 67% of their measured mean size, and 92% of the 1754 of a power of ten or more had the right sign. Within one oxidation state, the 2708 changes were off by 67% of their measured mean size, and 92% of the 1736 of a power of ten or more had the right sign. The check of ωB97M-V, whose marks were 2 powers of ten, 50% and 85%, was missed. For the 270 with a ligand that we class, like this one, as binding by one donor, the mean error was +0.3, with a standard deviation of 1.9. For the 137 with this case's charges, the mean error was +1.3, with a standard deviation of 2.0. For the 59 with this ion, the mean error was +2.8, with a standard deviation of 2.0. For the 9 with this ligand, the mean error was −0.7, with a standard deviation of 1.3.", "scatter": "Independent searches of one solute's outer waters scatter by about 6 kJ/mol, which here is a standard deviation of about 1.3 in the value.", "log₁₀ K of binding": {"ωB97M-V": 1.2, "PBE0-D3(BJ)": 3.6, "r²SCAN-D4": 3.0}, "agreement": "The 3 methods agree in sign, and span 2.4, or 200% of ωB97M-V's value. They share the structures and the model of the water, whose errors aren't in that spread."}, {"model": "with no outer waters", "equation": "[Cu(H₂O)₆]²⁺ + Br⁻ ⇌ [CuBr(H₂O)₄]⁺ + 2 H₂O", "known_error": "Against 553 binding constants that were measured, or follow from measured constants, ωB97M-V's values with no outer waters were 9.3 powers of ten off on average (185% of their mean size), with a mean error of +9.3. The other methods' average misses were: PBE0-D3(BJ) 10.0, r²SCAN-D4 10.1, LC-ωPBE-D3(BJ) 10.4, CCSD(T) 9.1 (on 188). Between like-charged cases that differ only in the ion or the ligand, the 2741 changes were off by 121% of their measured mean size, and 93% of the 1754 of a power of ten or more had the right sign. Within one oxidation state, the 2708 changes were off by 120% of their measured mean size, and 93% of the 1736 of a power of ten or more had the right sign. The check of ωB97M-V, whose marks were 2 powers of ten, 50% and 85%, was missed. For the 270 with a ligand that we class, like this one, as binding by one donor, the mean error was +6.9, with a standard deviation of 5.1. For the 137 with this case's charges, the mean error was +7.7, with a standard deviation of 4.2. For the 59 with this ion, the mean error was +9.6, with a standard deviation of 5.4. For the 9 with this ligand, the mean error was +8.0, with a standard deviation of 1.6.", "log₁₀ K of binding": {"ωB97M-V": 9.1, "PBE0-D3(BJ)": 10.5, "r²SCAN-D4": 10.8, "LC-ωPBE-D3(BJ)": 11.3}, "agreement": "The 4 methods agree in sign, and span 2.2, or 24% of ωB97M-V's value. They share the structures and the model of the water, whose errors aren't in that spread.", "in_another_continuum": {"ωB97M-V in C-PCM": 6.6}}], "free_energy's_parts_kJ_per_mol": {"ωB97M-V energy in a vacuum": -773.9, "ωB97M-V SMD solvation": 758.5, "B3LYP-D4 nuclear motion, with spin and symmetry": -36.4, "total with no outer waters": -51.8, "ωB97M-V change to the model with outer waters": 44.8, "total with 12 outer waters": -7.0}, "species": [{"species": "[Cu(H₂O)₆]²⁺", "spin": "doublet", "spins_tried": ["doublet"], "ωB97M-V_⟨S²⟩": 0.751, "coordination_number": 6, "shape": "octahedral", "bonds_to_the_centre": [{"donor": "H₂O", "B3LYP-D4_lengths_Å": [2.022, 2.025, 2.027, 2.028, 2.302, 2.309], "ωB97M-V_bond_orders": [0.18, 0.18, 0.18, 0.18, 0.07, 0.07]}], "ωB97M-V_charges_e": {"Cu": 1.49, "H₂O, on average": 0.09}, "ωB97M-V_spin_on_the_centre": 0.81, "most_positive_proton": {"on": "O", "ωB97M-V_charge_e": 0.442, "B3LYP-D4_bond_length_Å": 0.973}, "ωB97M-V_levels_eV": {"highest filled": -11.1, "lowest empty": -1.126}, "ωB97M-V_dipole_D": 3.8, "ωB97M-V_SMD_solvation_energy_kJ_per_mol": -919.8, "B3LYP-D4_zero_point_energy_kJ_per_mol": 385.2, "B3LYP-D4_symmetric_stretch_of_the_bonds_to_the_centre_cm⁻¹": 373, "symmetry_number": 24, "searched": {"relaxations by the learned potential": 264, "constitutions ranked by DFT": 8, "forms that DFT began to relax": 6}, "other_forms": [{"form": "[Cu(H₂O)₅]²⁺", "spin": "doublet", "shape": "square pyramidal", "donors": {"H₂O": 5}, "free_energy_above_it_with_no_outer_waters_kJ_per_mol": {"ωB97M-V": 5.5, "PBE0-D3(BJ)": 2.9, "r²SCAN-D4": 5.8, "LC-ωPBE-D3(BJ)": -0.2}}, {"form": "[Cu(H₂O)₄]²⁺", "spin": "doublet", "shape": "square planar", "donors": {"H₂O": 4}, "free_energy_above_it_with_no_outer_waters_kJ_per_mol": {"ωB97M-V": 33.1, "PBE0-D3(BJ)": 29.0, "r²SCAN-D4": 35.6, "LC-ωPBE-D3(BJ)": 23.6}}], "its_clusters_with_outer_waters": [{"hydrogen_bonds_given_to_the_outer_waters": 12, "hydrogen_bonds_taken_from_them": 5, "ωB97M-V_charge_on_them_e": 0.58, "B3LYP-D4_bonds_to_the_centre_Å": {"H₂O": [2.018, 2.023, 2.03, 2.035, 2.403, 2.435]}, "ωB97M-V_chemical_potential_less_that_with_no_outer_waters_kJ_per_mol": -25.5}, {"hydrogen_bonds_given_to_the_outer_waters": 12, "hydrogen_bonds_taken_from_them": 4, "ωB97M-V_charge_on_them_e": 0.6, "B3LYP-D4_bonds_to_the_centre_Å": {"H₂O": [1.963, 1.994, 2.066, 2.082, 2.33, 2.508]}, "ωB97M-V_chemical_potential_less_that_with_no_outer_waters_kJ_per_mol": -27.8}, {"hydrogen_bonds_given_to_the_outer_waters": 12, "hydrogen_bonds_taken_from_them": 4, "ωB97M-V_charge_on_them_e": 0.62, "B3LYP-D4_bonds_to_the_centre_Å": {"H₂O": [2.004, 2.019, 2.022, 2.033, 2.425, 2.428]}, "ωB97M-V_chemical_potential_less_that_with_no_outer_waters_kJ_per_mol": -25.9}]}, {"species": "Br⁻", "spin": "singlet", "ωB97M-V_most_negative_donor's_charge_e": -1.0, "ωB97M-V_levels_eV": {"highest filled": -8.432, "lowest empty": 1.622}, "ωB97M-V_dipole_D": 0.0, "ωB97M-V_SMD_solvation_energy_kJ_per_mol": -253.0, "B3LYP-D4_zero_point_energy_kJ_per_mol": 0.0, "symmetry_number": 1, "its_clusters_with_outer_waters": [{"hydrogen_bonds_given_to_the_outer_waters": 0, "hydrogen_bonds_taken_from_them": 4, "ωB97M-V_charge_on_them_e": -0.25, "ωB97M-V_chemical_potential_less_that_with_no_outer_waters_kJ_per_mol": -22.8}, {"hydrogen_bonds_given_to_the_outer_waters": 0, "hydrogen_bonds_taken_from_them": 5, "ωB97M-V_charge_on_them_e": -0.27, "ωB97M-V_chemical_potential_less_that_with_no_outer_waters_kJ_per_mol": -19.4}, {"hydrogen_bonds_given_to_the_outer_waters": 0, "hydrogen_bonds_taken_from_them": 4, "ωB97M-V_charge_on_them_e": -0.24, "ωB97M-V_chemical_potential_less_that_with_no_outer_waters_kJ_per_mol": -23.0}]}, {"species": "[CuBr(H₂O)₄]⁺", "spin": "doublet", "spins_tried": ["doublet"], "ωB97M-V_⟨S²⟩": 0.752, "coordination_number": 5, "shape": "square pyramidal", "opposite_each_other": ["Br and H₂O", "H₂O and H₂O"], "bonds_to_the_centre": [{"donor": "Br", "B3LYP-D4_lengths_Å": [2.416], "ωB97M-V_bond_orders": [0.41]}, {"donor": "H₂O", "B3LYP-D4_lengths_Å": [2.015, 2.017, 2.06, 2.258], "ωB97M-V_bond_orders": [0.18, 0.18, 0.14, 0.07]}], "ωB97M-V_charges_e": {"Cu": 1.37, "Br": -0.71, "H₂O, on average": 0.08}, "ωB97M-V_spin_on_the_centre": 0.73, "most_positive_proton": {"on": "O", "ωB97M-V_charge_e": 0.444, "B3LYP-D4_bond_length_Å": 0.974}, "ωB97M-V_levels_eV": {"highest filled": -9.785, "lowest empty": -1.459}, "ωB97M-V_dipole_D": 13.85, "ωB97M-V_SMD_solvation_energy_kJ_per_mol": -352.8, "B3LYP-D4_zero_point_energy_kJ_per_mol": 260.3, "symmetry_number": 1, "searched": {"relaxations by the learned potential": 132, "constitutions ranked by DFT": 4, "forms that DFT began to relax": 6}, "other_forms": [{"form": "[CuBr(H₂O)₅]⁺", "spin": "doublet", "shape": "octahedral", "donors": {"Br": 1, "H₂O": 5}, "free_energy_above_it_with_no_outer_waters_kJ_per_mol": {"ωB97M-V": 5.0, "PBE0-D3(BJ)": 7.8, "r²SCAN-D4": 5.2, "LC-ωPBE-D3(BJ)": 10.2}}, {"form": "[CuBr(H₂O)₃]⁺", "spin": "doublet", "shape": "square planar", "donors": {"Br": 1, "H₂O": 3}, "free_energy_above_it_with_no_outer_waters_kJ_per_mol": {"ωB97M-V": 16.3, "PBE0-D3(BJ)": 13.7, "r²SCAN-D4": 17.2, "LC-ωPBE-D3(BJ)": 11.6}}], "B3LYP-D4_harmonic_wavenumbers_cm⁻¹": "31 61 73 93 102 106 117 137 144 177 194 201 226 304 344 359 392 460 463 510 534 638 674 690 1576 1578 1581 1598 3716 3719 3738 3760 3790 3793 3810 3835", "B3LYP-D4_atoms_Å": "Cu 0.000 0.000 0.000; Br 1.516 -0.337 -1.851; O -0.666 -1.900 -0.123; O -1.627 0.372 1.207; O 0.287 1.994 -0.051; O 1.281 -0.308 1.834; H 0.351 2.397 0.833; H -0.766 -2.330 0.744; H -2.380 -0.226 1.060; H 0.786 -0.704 2.570; H 1.104 2.245 -0.516; H -0.066 -2.472 -0.633; H -1.991 1.270 1.136; H 2.035 -0.903 1.695", "forms_compared_with_outer_waters": {"about": "Each is from its own search, and as DFT left it. Their free energies are by ωB97M-V and the learned potential's vibrations, and are unsure by about 10 kJ/mol. ", "forms": [{"form": "[CuBr(H₂O)₄]⁺", "spin": "doublet", "shape": "square pyramidal", "donors": {"Br": 1, "H₂O": 4}, "free_energy_kJ_per_mol": 0}, {"form": "[CuBr(H₂O)₅]⁺", "spin": "doublet", "shape": "octahedral", "donors": {"Br": 1, "H₂O": 5}, "free_energy_kJ_per_mol": 1}]}, "its_clusters_with_outer_waters": [{"hydrogen_bonds_given_to_the_outer_waters": 8, "hydrogen_bonds_taken_from_them": 5, "ωB97M-V_charge_on_them_e": 0.41, "B3LYP-D4_bonds_to_the_centre_Å": {"Br": [2.504], "H₂O": [1.971, 1.987, 2.075, 2.264]}, "ωB97M-V_chemical_potential_less_that_with_no_outer_waters_kJ_per_mol": -21.4}], "the_first_cluster's_B3LYP-D4_atoms_Å": "Cu 0.000 0.000 0.000; Br 1.522 -0.394 -1.949; O -0.852 -1.767 -0.199; O -1.782 0.704 0.796; O 0.634 1.879 0.122; O 1.255 -0.684 1.756; H 0.540 2.242 1.055; H -1.375 -2.026 0.608; H -2.586 0.116 0.718; H 0.692 -1.044 2.485; H 1.609 1.966 -0.067; H -0.233 -2.536 -0.337; H -1.997 1.560 0.341; H 1.820 -1.424 1.436; O -3.916 -0.907 0.856; H -3.438 -1.668 1.259; H -4.223 -1.227 -0.006; O 0.681 -3.966 -0.455; H 1.539 -3.630 -0.114; H 0.779 -4.000 -1.435; O -1.178 -5.139 1.213; H -0.463 -4.816 0.615; H -0.726 -5.676 1.882; O 2.856 -2.495 0.419; H 2.938 -1.930 -0.372; H 3.761 -2.739 0.666; O -2.169 -2.701 1.969; H -1.859 -3.626 1.808; H -1.606 -2.335 2.692; O -1.430 1.129 3.474; H -2.233 1.453 3.910; H -1.666 1.008 2.521; O 2.924 1.286 2.605; H 3.556 0.993 3.278; H 2.371 0.495 2.377; O 0.597 2.821 2.607; H 1.446 2.384 2.835; H -0.096 2.294 3.064; O -0.498 -1.401 3.719; H -0.222 -1.679 4.605; H -0.878 -0.491 3.813; O 0.827 -3.534 -3.167; H 1.587 -3.866 -3.670; H 1.031 -2.592 -3.000; O 3.309 2.136 0.019; H 3.713 1.430 -0.508; H 3.370 1.827 0.954; O -1.878 3.087 -0.468; H -2.235 3.086 -1.370; H -0.915 2.964 -0.575"}], "run_times": ["a search by a learned potential (OrbMol-v2, with a cheap continuum), with single points by B3LYP-D4 in C-PCM water in PySCF, 2 runs (3 to 19 atoms): 18 to 197 s each on 8 vCPUs (AMD EPYC).", "relaxation of the likeliest forms by B3LYP-D4 in C-PCM water, in PySCF, 2 runs (17 to 19 atoms): 540 to 597 s each on 8 vCPUs (AMD EPYC).", "a search by a learned potential (OrbMol-v2, with a cheap continuum), with single points and forces by B3LYP-D4 in C-PCM water in PySCF, 2 runs (17 to 19 atoms): 208 to 230 s each on 8 vCPUs (AMD EPYC).", "relaxation of the likeliest forms by B3LYP-D4 in C-PCM water, in PySCF (3 atoms): 17 s on 4 vCPUs (AMD EPYC).", "vibrations by B3LYP-D4 in C-PCM water, in PySCF (3 atoms): 5 s on 4 vCPUs (AMD EPYC).", "def2-TZVPD single points in PySCF, in four functionals in SMD water, and in ωB97M-V also in C-PCM and a vacuum, 10 runs (1 to 19 atoms): 11 to 538 s each on 4 vCPUs (AMD EPYC, Intel Xeon).", "vibrations by B3LYP-D4 in C-PCM water, in PySCF, 6 runs (11 to 19 atoms): 98 to 415 s each on 16 vCPUs (AMD EPYC, Intel Xeon).", "a search of outer waters by a learned potential (OrbMol-v2, with a cheap continuum), 8 runs (37 to 55 atoms): 426 to 1,164 s each on 32 vCPUs (AMD EPYC, Intel Xeon).", "relaxation with outer waters by B3LYP-D4 in C-PCM water, in PySCF, 8 runs (37 to 55 atoms): 309 to 1,429 s each on 16 vCPUs (AMD EPYC, Intel Xeon).", "vibrations with outer waters by B3LYP-D4 in C-PCM water, in PySCF, 15 runs (37 to 55 atoms): 790 to 2,006 s each on 32 vCPUs (AMD EPYC, Intel Xeon).", "def2-TZVPD single points in PySCF, in three functionals in SMD water, 5 runs (50 to 55 atoms): 1,244 to 1,784 s each on 16 vCPUs (AMD EPYC).", "single point by B3LYP-D4 in C-PCM water, in PySCF (1 atoms): 13 s on 4 vCPUs (AMD EPYC).", "def2-TZVPD single points in PySCF, in three functionals in SMD water, 3 runs (37 atoms): 606 to 923 s each on 8 vCPUs (AMD EPYC)."]}